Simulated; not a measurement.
{"step": "SiHF3* → SiF3* + H*", "face": "Pt(111)", "about": "Part of a network of reactions for the thermal atomic layer deposition of Pt on itself. The slab was cut from the crystal at rev-vdW-DF2's lattice (a = 3.954 Å), and is 6.8 Å thick, with its lowest 50% of atoms held. In rev-vdW-DF2's tests of this slab with Cl, CO and an adatom, a finer k-mesh than the energies' moved an energy of adsorption by up to 0.02 eV (1.5%), a wider cell (where the site was the same) by 0.03 eV (1.7%), and more held layers by 0.04 eV (2.7%), where the percentages are of those energies' mean size.", "method": "Plane-wave PAW DFT in our DFT code. rev-vdW-DF2 made the structures and vibrations, from starts that learned potentials proposed, and r²SCAN+rVV10, optB88-vdW and RPBE are single points on those structures. optB88-vdW is close kin to rev-vdW-DF2, so their agreement shows little, and RPBE has no dispersion, so it binds large fragments too weakly. A star marks what is adsorbed. Each fragment is alone in its cell on a clean face, where a film that grows is crowded and rough. Energies are electronic, with no zero-point energy unless they say so. The slab is Pt76, with its lowest 38 atoms held, in a cell of 1.29 nm² by 25 Å, with a dipole correction. Its k-mesh is 2×2 shifted for structures and 3×3 shifted for energies, which are extrapolated from a Gaussian smearing of 0.2 eV. Each energy had a search for lower electronic states. rev-vdW-DF2's also tested for a magnet, and the other methods have spin only where it found one. Wavenumbers are with the slab held still, so by the reduced mass the stretch of a bond to one of its atoms is too low, by up to about half where that atom is much the lighter. Reactants and products are each at their lowest found, and apart, from runs that aren't among those timed here. For a metal complex that any cycle doses, a whole silane, H2, O2, O3 and N2O, that is only among the forms in which it lands from the gas. Free molecules and solids were relaxed in rev-vdW-DF2 too, in cells and meshes of their own, and each method has one cutoff for them and the slab. Atoms count as bonded within 1.22 times the sum of their covalent radii plus 0.1 Å, and hollows of different stacking aren't told apart.", "search": "The learned potential PET-MAD began 18 scans and 40 guesses with the bonds half made, and refined the lowest, which it also tried at 24 other places. Another learned potential climbed from 32 copies of the lowest tops. DFT tried 3 of the lowest paths, and a lower one may exist. Moves between sites and conformers are taken to be faster than the step. One calculator jumped between all these structures, which is the likely cause of any warning on its trajectory's energy.", "known_errors": ["Against 15 barriers of small molecules on Ru, Rh, Ir and NiAl, derived from measurements (three are those of functionals that match molecular beams, one of them RPBE), the mean absolute error was 0.41 eV (46% of the mean size) in rev-vdW-DF2, 0.50 (55%) in r²SCAN+rVV10, 0.35 (39%) in optB88-vdW and 0.16 (18%) in RPBE. On average rev-vdW-DF2 put the 7 from the gas 0.56 eV (77%) too low, the 5 splittings on the surface 0.29 eV (31%) too low and the 3 recombinations 0.28 eV (22%) too high. In rev-vdW-DF2, 29 differences between them of over 0.2 eV (0.87 on average) were 58% off, and 86% had the right sign. So rev-vdW-DF2 missed our pass mark (0.2 eV and 25%, with differences under 50% off and 85% right in sign). RPBE met it. Trends between faces are barely tested. No measured case had a halogen, a precursor or a large ligand, or was on Mo or a silicide.", "A random 162 steps were searched again on PET-MAD alone, about three times as hard and from another seed. In rev-vdW-DF2 its top was over 0.1 eV lower (about 14% of a typical barrier) in 24, and that much higher in 11. Only 10 of the lower ones were converged saddles that lead to the products, and those were at most 0.5 eV lower.", "As a test of the program alone, VASP made r²SCAN+rVV10 single points on the same structures for 1099 steps of smaller fragments without spin. Its barriers differed from our DFT code's by a mean 0.004 eV (0.6% of their mean size), and by at most 0.03."], "outcome": "On the lowest proposed path DFT couldn't converge this step's saddle, so the barrier is only an estimate, which may be too high or too low. The top is no stationary point: DFT relaxed it with its reacting coordinates held where PET-MAD's path was highest, and with springs on any other bond within the adsorbate that was about to part. Its distances from the slab were held too, as a first relaxation slid away from that point or was otherwise unsound. ", "reaction_energy_eV": {"rev-vdW-DF2": -1.49, "r²SCAN+rVV10": -1.79, "optB88-vdW": -1.36, "RPBE": -1.16, "range": "0.63 eV, 43% of their mean size (0.43 eV without RPBE)", "signs": "agree"}, "in_rev-vdW-DF2": {"apart": {"SiHF3*": "no bond to the slab", "SiF3*": "Si to 1 Pt", "H*": "H to 3 Pt"}, "at_the_top": {"bonds_to_the_slab_Å": "none, and the nearest contact is 2.78 Å", "own_bonds_Å": {"F1–Si2": 1.58, "Si2–H3": 1.47, "Si2–F4": 1.59, "Si2–F5": 1.59}, "bader_charge_e": -0.05, "bader_charges_e": {"F1": -0.84, "Si2": 3.15, "H3": -0.63, "F4": -0.86, "F5": -0.86}, "work_function_eV": {"clean": 5.95, "with_it": 5.53}, "largest_move_of_a_slab_atom_Å": 0.03, "structure_Å": "F1 0.00 0.00 4.01; Si2 1.08 0.97 3.38; H3 1.84 1.69 4.42; F4 2.07 0.07 2.53; F5 0.29 2.02 2.48"}}, "notes": ["SiHF3* is taken as it lands from the gas, with no full bond from its Si to the slab. A form with one may be much lower, and may be the one in which it lands on another face.", "In RPBE the reactant lies above the free molecule at this structure, so that method's rates here mean little."], "doubts": ["Some of these results are doubtful; see the notes after them."], "notes_on_the_results": {"doubts": ["On PET-MAD the molecule broke as it landed in 66 of 112 tries, so it probably also has a faster way to split than this one."]}, "run_times": ["a search for a fragment's poses with the learned potential PET-MAD (81 atoms): 655 s on 16 vCPUs (Intel Xeon).", "a search for a step's saddles with the learned potential PET-MAD (81 atoms): 2,396 s on 16 vCPUs (AMD EPYC).", "rev-vdW-DF2 search for a saddle and its ends in our DFT code, with the learned potential PET-MAD choosing the steps, 2 runs (81 atoms): 647 to 8,599 s each on 16 vCPUs (AMD EPYC, Intel Xeon).", "rev-vdW-DF2 relaxation of a slab in our DFT code (76 atoms): 85 s on 16 vCPUs (Intel Xeon).", "rev-vdW-DF2 single point on a slab in our DFT code, with a search for lower electronic states, 3 runs (76 to 81 atoms): 26 to 487 s each on 16 vCPUs (AMD EPYC).", "r²SCAN+rVV10 single point on a slab in our DFT code, with a search for lower electronic states, 2 runs (76 to 81 atoms): 201 to 272 s each on 16 vCPUs (AMD EPYC).", "optB88-vdW single point on a slab in our DFT code, with a search for lower electronic states, 2 runs (76 to 81 atoms): 95 to 106 s each on 16 vCPUs (AMD EPYC).", "RPBE single point on a slab in our DFT code, with a search for lower electronic states, 2 runs (76 to 81 atoms): 88 to 130 s each on 16 vCPUs (Intel Xeon).", "searches for saddles and their ends with a learned potential, and not DFT (81 atoms): 60 s on one shared H100.", "rev-vdW-DF2 relaxation of a held top in our DFT code, with the learned potential PET-MAD choosing the steps (81 atoms): 107 s on 16 vCPUs (AMD EPYC).", "rev-vdW-DF2 force constants of an adsorbate by finite differences in our DFT code (81 atoms): 1,305 s on 16 vCPUs (Intel Xeon)."]}